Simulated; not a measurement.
{"material": "amorphous SiO₂/largely crystalline HfO₂ with an oxide layer of 75% Yb and 25% In", "family": "dipole layers between amorphous silica and largely crystalline hafnia", "design": {"dopant": "Yb", "codopant": "In", "share": 25}, "added_cations_1e14_per_cm2": {"In": 1.81, "Yb": 5.44}, "method": "Learned potentials made this structure. NEP89 quenched the two films, and PET-MAD relaxed them, and then, with every mass set to 25 u, melted the middle of the stack at 5000 K, held it at 3200 K for 4.5 ps, cooled it to 1400 K in 9 ps and then to 100 K, and relaxed it. r²SCAN in VASP at 420 eV (PAW, Γ point, dipole correction) then relaxed it for up to 12 steps, towards 0.12 eV/Å. Atoms tagged 0 stayed where the potentials put them, and those tagged 2 moved as one body. A threshold shift is the vacuum step of a blank, which is the same stack with a layer of HfO₂, less this stack's. The learned potential is poor for open 4f shells, so it melted Lu in place of Yb, and only the DFT relaxation tells the two apart. There Yb is trivalent, with its 4f electrons held in the core, so their levels are left out of the gap. Our DFT code has no PAW file of Eu, Gd or Yb with 4f in the core, so VASP calculated these cells. The undoped ones are our DFT code's.", "check_against_measurements": "This method missed its check: for six elements, differences between mean shifts were 0.32 V off, where 0.25 was allowed and predicting no change gives 0.44. That supports a large change's direction, and not its size. The other quantities are unchecked. No measured shift was compared for In. No measured shift was compared for Yb.", "limits": "There is no silicon channel, gate metal or fixed charge, and the layer was put at the interface by hand. The potentials have no explicit long-range electrostatics. PET-MAD's energies favour large dipoles more than r²SCAN's do, so it probably exaggerates differences between layers. The slab's free faces can set its gap. The melt's height is fixed by an assumed volume for each oxide, which the added thickness mostly repeats.", "note": "This is one small glass. Its step scatters from glass to glass by 0.6 to 1.2 V, depending on the layer, so only the mean of many is a prediction. A state's shares are of its weight inside VASP's PAW spheres, and another division would give other shares.", "zero_of_the_shifts": "The blank only adds HfO₂ to HfO₂, which should shift nothing, yet its vacuum step lies 0.26 ± 0.05 V from that of the stack with no layer, for an unknown cause. So the zero of these shifts is unsure by about that much, and those from the blank were mostly more negative than the measured ones. This layer's mean shift is negative from the blank and positive from the stack with no layer, so the calculation doesn't show which way it moves a threshold.", "threshold_shift_of_all_cells_V": {"mean": -0.165, "standard_error": 0.072, "cells": 125, "mean_from_the_stack_with_no_layer": 0.103}, "r2SCAN": {"vacuum_step_hafnia_less_silica_eV": -1.536, "slab_gap_eV": 3.895, "highest_filled_state_shares": {"Si": 0.01, "O": 0.89, "Hf": 0.0, "In": 0.0, "Yb": 0.1}, "lowest_empty_state_shares": {"Si": 0.02, "O": 0.39, "Hf": 0.16, "In": 0.37, "Yb": 0.07}, "threshold_shift_V": -0.065, "largest_force_left_eV_per_angstrom": 0.257, "dopants": {"In": {"effective_coordination_number": 4.44, "oxygen_bond_angstrom": 2.113, "share_of_its_oxygens_on_Si": 0.5, "share_of_its_oxygens_on_Hf": 0.8}, "Yb": {"effective_coordination_number": 5.66, "oxygen_bond_angstrom": 2.226, "share_of_its_oxygens_on_Si": 0.48, "share_of_its_oxygens_on_Hf": 0.61}}, "Si_O_Si_bridges": 38, "oxygens_on_one_Si": 20, "O_O_bonds": 0}, "structure_from_the_learned_potentials": {"cell_angstrom": [10.5, 10.5, 29.0], "elements": "Si Si Si Si O Si O O O O O O O O Si O Si O O O O Si Si O Si O Si Si O Si O Si O O Si O O Si Si O Si O O O Si O Si O O O O O O O O Si O O O Si O O O O O O Si O O O Si O O O O Hf Hf Hf O O Hf O Hf O Hf O O Hf O O Hf Hf O O Hf Hf O O Hf Hf O O O O Hf O O Hf O Hf O O Hf O O O O O O O Hf O O O O Hf Hf O O O O O Hf Hf O O O O O O O O Hf Hf O O O In Yb In O O O Yb O Yb O Yb Yb O O Yb O O", "tags": "10110101010010101001100110010000001010010001110011011111001011010101111012222222211112211112212111111122111221212121221211121121221112221212222211111111111111111111", "positions_angstrom": [[4.483, 4.509, 18.869], [0.029, 0.477, 6.249], [5.316, 2.778, 12.134], [1.306, 0.97, 9.822], [0.359, 4.674, 5.61], [10.085, 3.357, 10.697], [9.82, 3.483, 7.632], [5.365, 1.395, 13.005], [0.684, 6.24, 7.82], [4.095, 2.971, 15.508], [0.181, 1.954, 5.598], [3.672, 9.9, 7.902], [0.015, 7.213, 10.285], [10.15, 7.222, 5.621], [4.535, 3.922, 9.557], [7.643, 7.976, 5.699], [10.36, 5.999, 9.205], [6.54, 6.491, 7.497], [8.519, 3.264, 5.329], [5.841, 10.134, 9.709], [1.478, 6.373, 12.432], [5.299, 6.483, 8.509], [2.772, 0.63, 7.3], [3.87, 3.304, 12.612], [7.141, 9.426, 10.454], [7.267, 3.893, 7.552], [9.726, 9.904, 8.77], [3.01, 4.133, 15.361], [4.418, 3.445, 8.001], [9.18, 8.419, 6.126], [9.658, 9.838, 5.45], [4.358, 3.107, 6.43], [4.987, 6.878, 5.418], [2.139, 1.494, 8.528], [7.433, 4.118, 13.97], [1.559, 10.446, 6.458], [2.096, 0.816, 11.252], [0.732, 6.16, 6.19], [6.57, 6.749, 5.909], [4.984, 7.901, 9.122], [3.713, 6.039, 6.081], [9.44, 8.628, 7.745], [3.912, 6.239, 7.685], [5.353, 2.832, 10.506], [4.45, 9.379, 9.263], [0.178, 8.165, 15.446], [8.556, 4.02, 8.506], [9.779, 0.637, 7.694], [3.469, 5.692, 15.404], [2.618, 8.652, 16.12], [2.232, 6.563, 5.688], [0.13, 1.992, 10.065], [5.47, 5.292, 9.585], [6.992, 9.599, 12.092], [8.581, 3.386, 10.022], [0.454, 7.456, 11.86], [7.074, 5.351, 5.258], [8.817, 5.601, 8.829], [0.1, 3.43, 12.217], [9.993, 3.36, 6.021], [0.385, 4.679, 10.063], [3.405, 9.271, 10.496], [3.708, 4.437, 5.733], [0.668, 9.992, 9.501], [3.584, 1.677, 6.341], [1.816, 3.816, 16.423], [7.146, 3.866, 5.927], [3.104, 4.238, 10.147], [7.28, 7.792, 10.37], [8.504, 10.067, 9.818], [2.522, 9.788, 11.742], [5.812, 2.971, 5.697], [9.952, 3.185, 16.807], [0.708, 6.722, 23.689], [7.711, 6.721, 23.682], [4.21, 0.102, 22.211], [5.96, 2.767, 23.312], [7.71, 0.104, 22.213], [5.96, 4.238, 21.919], [9.462, 6.766, 21.726], [9.459, 2.767, 23.318], [4.103, 7.881, 19.072], [2.336, 1.236, 19.562], [5.68, 5.367, 18.105], [0.216, 3.214, 14.937], [5.961, 6.765, 21.726], [9.461, 4.238, 21.927], [0.817, 4.307, 18.1], [0.777, 5.581, 20.065], [5.825, 8.093, 16.862], [7.463, 9.504, 16.751], [7.711, 5.352, 22.208], [7.706, 3.915, 23.739], [6.935, 2.525, 17.968], [0.71, 5.354, 22.214], [9.345, 6.825, 14.797], [1.407, 6.57, 17.725], [9.352, 10.063, 17.46], [6.281, 6.69, 15.515], [2.528, 6.648, 19.497], [4.604, 2.948, 19.184], [4.387, 0.321, 15.496], [2.457, 1.518, 21.729], [2.459, 9.49, 21.928], [9.469, 9.826, 19.453], [8.054, 6.009, 16.29], [3.387, 9.999, 13.082], [0.708, 0.105, 22.214], [5.962, 1.515, 21.728], [6.08, 6.943, 19.481], [2.456, 6.769, 21.73], [8.833, 3.401, 14.25], [4.21, 5.353, 22.21], [0.026, 8.177, 19.45], [4.212, 6.719, 23.684], [1.347, 2.844, 19.222], [9.459, 9.489, 21.922], [4.211, 3.912, 23.737], [2.291, 0.249, 17.826], [5.961, 9.487, 21.922], [6.054, 1.373, 19.467], [7.084, 0.269, 15.333], [1.058, 1.31, 14.939], [0.709, 1.472, 23.689], [9.446, 5.079, 18.37], [9.366, 6.571, 19.638], [2.46, 2.766, 23.314], [7.818, 8.186, 15.246], [7.708, 9.163, 23.739], [0.707, 9.164, 23.74], [0.663, 0.222, 20.08], [7.549, 5.691, 20.13], [1.794, 6.892, 15.849], [2.459, 8.017, 23.316], [4.211, 9.162, 23.738], [0.71, 3.915, 23.742], [2.06, 3.721, 14.067], [7.71, 1.472, 23.688], [4.254, 0.413, 19.967], [4.209, 1.47, 23.683], [2.46, 4.239, 21.925], [9.459, 1.518, 21.732], [5.96, 8.015, 23.312], [9.459, 8.016, 23.312], [7.64, 5.774, 13.757], [6.597, 3.974, 15.387], [6.592, 3.664, 12.682], [8.042, 4.085, 17.173], [5.582, 9.909, 13.742], [7.315, 7.395, 12.339], [5.739, 7.615, 13.824], [0.281, 5.512, 15.149], [7.705, 0.254, 20.054], [3.21, 1.561, 13.967], [7.805, 8.053, 19.052], [5.842, 1.847, 16.112], [1.179, 8.914, 12.009], [4.076, 9.537, 17.404], [2.072, 4.437, 11.915], [4.365, 5.564, 20.168], [5.974, 0.143, 17.814], [0.919, 10.122, 16.25], [2.983, 4.923, 18.408], [9.537, 7.408, 12.78]]}, "structure_after_r2SCAN": {"cell_angstrom": [10.5, 10.5, 29.0], "elements": "Si Si Si Si O Si O O O O O O O O Si O Si O O O O Si Si O Si O Si Si O Si O Si O O Si O O Si Si O Si O O O Si O Si O O O O O O O O Si O O O Si O O O O O O Si O O O Si O O O O Hf Hf Hf O O Hf O Hf O Hf O O Hf O O Hf Hf O O Hf Hf O O Hf Hf O O O O Hf O O Hf O Hf O O Hf O O O O O O O Hf O O O O Hf Hf O O O O O Hf Hf O O O O O O O O Hf Hf O O O In Yb In O O O Yb O Yb O Yb Yb O O Yb O O", "tags": "10110101010010101001100110010000001010010001110011011111001011010101111012222222211112211112212111111122111221212121221211121121221112221212222211111111111111111111", "positions_angstrom": [[4.364, 4.95, 18.407], [0.029, 0.477, 6.249], [5.279, 2.901, 12.043], [1.287, 1.042, 9.824], [0.359, 4.674, 5.61], [10.01, 3.424, 10.761], [9.82, 3.483, 7.632], [5.39, 1.593, 13.008], [0.684, 6.24, 7.82], [3.993, 3.153, 15.254], [0.181, 1.954, 5.598], [3.672, 9.9, 7.902], [0.063, 7.29, 10.215], [10.15, 7.222, 5.621], [4.531, 3.96, 9.519], [7.643, 7.976, 5.699], [10.349, 6.039, 9.195], [6.54, 6.491, 7.497], [8.519, 3.264, 5.329], [5.847, 10.16, 9.546], [1.435, 6.549, 12.455], [5.299, 6.483, 8.509], [2.772, 0.63, 7.3], [3.806, 3.414, 12.448], [7.122, 9.49, 10.342], [7.267, 3.893, 7.552], [9.726, 9.904, 8.77], [2.925, 4.33, 15.108], [4.418, 3.445, 8.001], [9.18, 8.419, 6.126], [9.658, 9.838, 5.45], [4.358, 3.107, 6.43], [4.987, 6.878, 5.418], [2.139, 1.494, 8.528], [7.287, 4.385, 13.796], [1.559, 10.446, 6.458], [2.125, 0.903, 11.228], [0.732, 6.16, 6.19], [6.57, 6.749, 5.909], [4.929, 7.872, 9.167], [3.713, 6.039, 6.081], [9.44, 8.628, 7.745], [3.912, 6.239, 7.685], [5.306, 2.814, 10.424], [4.449, 9.375, 9.233], [0.11, 8.437, 15.059], [8.556, 4.02, 8.506], [9.779, 0.637, 7.694], [3.358, 5.893, 15.113], [2.536, 8.901, 15.847], [2.232, 6.563, 5.688], [0.172, 2.104, 10.153], [5.509, 5.292, 9.579], [6.868, 9.679, 11.958], [8.547, 3.394, 10.025], [0.405, 7.604, 11.801], [7.074, 5.351, 5.258], [8.817, 5.601, 8.829], [-0.085, 3.578, 12.311], [9.993, 3.36, 6.021], [0.341, 4.743, 10.132], [3.425, 9.327, 10.484], [3.708, 4.437, 5.733], [0.65, 10.059, 9.522], [3.584, 1.677, 6.341], [1.734, 3.974, 16.144], [7.146, 3.866, 5.927], [3.1, 4.369, 10.053], [7.286, 7.864, 10.244], [8.51, 10.135, 9.798], [2.526, 9.867, 11.697], [5.812, 2.971, 5.697], [9.942, 3.395, 16.571], [0.597, 7.276, 23.182], [7.6, 7.275, 23.174], [4.1, 0.656, 21.704], [5.849, 3.321, 22.804], [7.599, 0.658, 21.706], [5.849, 4.792, 21.412], [9.352, 7.32, 21.219], [9.348, 3.32, 22.811], [3.914, 8.35, 18.697], [2.223, 1.691, 19.099], [5.493, 5.811, 17.538], [0.12, 3.429, 14.652], [5.851, 7.319, 21.219], [9.35, 4.792, 21.42], [0.738, 4.681, 17.726], [0.674, 6.076, 19.624], [5.808, 8.28, 16.834], [7.398, 9.724, 16.544], [7.6, 5.906, 21.701], [7.595, 4.468, 23.232], [6.824, 2.839, 17.502], [0.6, 5.908, 21.707], [9.232, 7.087, 14.603], [1.241, 6.876, 17.242], [9.296, 10.428, 17.051], [6.159, 6.772, 15.446], [2.35, 7.121, 18.996], [4.54, 3.401, 18.737], [4.32, 0.554, 15.257], [2.346, 2.072, 21.222], [2.348, 10.044, 21.42], [9.389, 10.225, 19.038], [8.0, 6.251, 16.121], [3.385, 10.107, 13.023], [0.597, 0.658, 21.707], [5.851, 2.069, 21.221], [5.914, 7.443, 18.881], [2.346, 7.323, 21.223], [8.545, 3.53, 14.32], [4.099, 5.907, 21.703], [0.025, 8.604, 18.977], [4.101, 7.273, 23.177], [1.287, 3.334, 18.959], [9.348, 10.043, 21.415], [4.1, 4.466, 23.23], [2.165, 0.652, 17.4], [5.85, 10.041, 21.415], [5.944, 1.782, 19.012], [6.987, 0.415, 15.056], [0.969, 1.54, 14.636], [0.599, 2.026, 23.182], [9.357, 5.332, 18.132], [9.278, 7.019, 19.136], [2.349, 3.32, 22.807], [7.686, 8.378, 15.071], [7.598, 9.717, 23.232], [0.596, 9.718, 23.232], [0.551, 0.695, 19.611], [7.41, 6.272, 19.601], [1.728, 7.185, 15.372], [2.348, 8.571, 22.808], [4.1, 9.715, 23.231], [0.6, 4.469, 23.234], [1.966, 3.924, 13.823], [7.6, 2.026, 23.181], [4.124, 0.878, 19.504], [4.098, 2.024, 23.176], [2.349, 4.793, 21.418], [9.349, 2.072, 21.225], [5.85, 8.569, 22.804], [9.348, 8.57, 22.805], [7.681, 5.966, 13.538], [6.293, 4.512, 15.107], [6.515, 3.89, 12.482], [8.074, 4.297, 16.84], [5.532, 10.004, 13.628], [7.127, 7.48, 12.21], [5.59, 7.688, 13.748], [0.126, 5.717, 14.939], [7.636, 0.747, 19.591], [3.096, 1.715, 13.772], [7.83, 8.602, 18.561], [5.811, 2.086, 15.665], [1.162, 9.042, 11.958], [3.933, 9.95, 17.115], [2.034, 4.633, 11.77], [4.325, 6.055, 19.66], [5.888, 0.45, 17.476], [0.777, 10.359, 15.921], [2.847, 5.346, 18.007], [9.459, 7.598, 12.601]]}, "run_times": ["melt and quench of 2 cells with the learned potential PET-MAD, 64 runs (164 atoms): 4,088 to 6,541 s each on 4 vCPUs (AMD EPYC).", "r²SCAN relaxation in VASP, 127 runs (164 atoms): 902 to 9,894 s each on 16 vCPUs (AMD EPYC, Intel Xeon).", "HSE06 single point in VASP, 4 runs (164 atoms): 1,234 to 2,274 s each on 16 vCPUs (AMD EPYC).", "r²SCAN relaxation in VASP, with no result as it passed its time limit: 24,004 s on 16 vCPUs (AMD EPYC)."]}